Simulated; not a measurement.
{"fragment": "cyclo[C(CH2CH3)CH2CH2CHCHCH]", "formula": "C8H12", "face": "Mo(321)", "about": "Part of a network of reactions for the thermal atomic layer deposition of Mo on itself. The slab was cut from the crystal at rev-vdW-DF2's lattice (a = 3.149 Å), and is 8.2 Å thick, with its lowest 45% of atoms held. It has narrow (110) terraces, between close-packed steps. In rev-vdW-DF2's tests of this slab with Cl, CO and an adatom, a finer k-mesh than the energies' moved an energy of adsorption by up to 0.02 eV (0.9%), a wider cell (where the site was the same) by 0.010 eV (0.5%), and more held layers by 0.007 eV (0.4%), where the percentages are of those energies' mean size.", "method": "Plane-wave PAW DFT. rev-vdW-DF2 made the structures and vibrations, from starts that learned potentials proposed, and r²SCAN+rVV10, optB88-vdW and RPBE are single points on those structures. optB88-vdW is close kin to rev-vdW-DF2, so their agreement shows little, and RPBE has no dispersion, so it binds large fragments too weakly. A star marks what is adsorbed. Each fragment is alone in its cell on a clean face, where a film that grows is crowded and rough. Energies are electronic, with no zero-point energy unless they say so. The slab is Mo66, with its lowest 30 atoms held, in a cell of 1.11 nm² by 25 Å, with a dipole correction. Its k-mesh is 2×2 shifted for structures and 3×3 for energies, which are extrapolated from a Gaussian smearing of 0.2 eV. Each energy had a search for lower electronic states. rev-vdW-DF2's also tested for a magnet, and the other methods have spin only where it found one. Free molecules and solids were relaxed in rev-vdW-DF2 too, in cells and meshes of their own, and each method has one cutoff for them and the slab. Atoms count as bonded within 1.22 times the sum of their covalent radii plus 0.1 Å, and hollows of different stacking aren't told apart. Wavenumbers are with the slab held still, so by the reduced mass the stretch of a bond to one of its atoms is too low, by up to about half where that atom is much the lighter.", "search": "The learned potential PET-MAD relaxed 112 starts, which were made by docking it at random sites. It then tried 96 changes to the lowest. Another learned potential relaxed 144 more starts. DFT relaxed 5 of the proposed structures.", "known_errors": ["Against 9 binding energies of H, O and small molecules on Ru, Rh and Ir, derived from measurements, the mean absolute error was 0.33 eV (29% of the mean size) in rev-vdW-DF2, 0.49 (43%) in r²SCAN+rVV10, 0.33 (29%) in optB88-vdW and 0.29 (25%) in RPBE. In rev-vdW-DF2, all of them were too strong. RPBE's error is mostly that of NH₃ and two alkanes, which it binds too weakly or not at all. In rev-vdW-DF2, 7 differences between them of over 0.2 eV (0.61 on average) were 25% off, and 100% had the right sign. So rev-vdW-DF2 missed our pass mark (0.2 eV and 25%, with differences under 50% off and 85% right in sign). Trends between faces are barely tested. No measured case had a halogen, a precursor or a large ligand, or was on Mo or a compound.", "A random 75 early fragments were searched again, about three times as hard and from another seed. In rev-vdW-DF2 that found a state over 0.1 eV lower (3% of a mean formation energy) in 6 of them, by at most 0.8 eV. The larger ones among them had had about 50 to 65 starts on PET-MAD, where later ones have 112."], "first_starts_that_became_something_else_on_PET-MAD": {"cyclo[C(CH2CH3)CCHCHCH2CH2]* + H*": 9, "CH3CH2C(CH)CH2CH2CHCH*": 1, "cyclo[C(CH2CH3)CH2CH2CCHCH]* + H*": 1, "cyclo[C(CH2CH3)CH2CH2CHCCH]* + H*": 1}, "adsorption_energy_eV": {"reaction": "cyclo[C(CH2CH3)CH2CH2CHCHCH](g) → cyclo[C(CH2CH3)CH2CH2CHCHCH]*", "rev-vdW-DF2": -2.98, "r²SCAN+rVV10": -3.4, "optB88-vdW": -2.84, "RPBE": -1.15, "range": "2.25 eV, 87% of their mean size (0.56 eV without RPBE)", "signs": "agree"}, "formation_energy_eV": {"reaction": "8 CH4(g) → cyclo[C(CH2CH3)CH2CH2CHCHCH]* + 10 H2(g)", "rev-vdW-DF2": 4.65, "r²SCAN+rVV10": 5.24, "optB88-vdW": 4.74, "RPBE": 7.55, "range": "2.90 eV, 52% of their mean size (0.59 eV without RPBE)", "signs": "agree"}, "desorption": {"about": "Whole, by detailed balance with an ideal gas, assuming that every collision sticks with no barrier, on 15 sites a nm². It may react sooner. The adsorbate's atoms vibrate harmonically on a rigid slab, with imaginary modes and those under 50 cm⁻¹ raised to that, which understates the entropy of what is loosely bound.", "°C": [200, 300, 400], "rev-vdW-DF2_zero_point_change_on_adsorbing_eV": -0.08, "free_energy_of_adsorption_at_10_Pa_eV": {"rev-vdW-DF2": [-1.61, -1.3, -1.01], "r²SCAN+rVV10": [-2.03, -1.73, -1.43], "optB88-vdW": [-1.47, -1.17, -0.87], "RPBE": [0.22, 0.52, 0.82]}, "log10_rate_constant_per_s": {"rev-vdW-DF2": [-13.2, -7.6, -3.7], "r²SCAN+rVV10": [-17.7, -11.4, -6.9], "optB88-vdW": [-11.8, -6.4, -2.7], "RPBE": [6.3, 8.5, 10.0], "range": [24.0, 19.9, 16.9], "range_without_RPBE": [5.9, 5.0, 4.2]}}, "in_rev-vdW-DF2": {"bonded": "C to 1 Mo (×3); H to 1 Mo; C to 2 Mo (×2)", "bonds_to_the_slab_Å": {"C5–Mo(s)": [2.65], "H6–Mo(s)": [2.06], "C8–Mo(s)": [2.41, 2.47], "C9–Mo(s)": [2.23], "C11–Mo(s)": [2.22], "C13–Mo(s)": [2.33, 2.46]}, "own_bonds_Å": {"C1–C5": 1.52, "C5–H6": 1.15, "C5–C8": 1.53, "C8–C9": 1.46, "C9–C11": 1.43, "C11–C13": 1.46, "C13–C15": 1.52, "C8–C18": 1.54, "C15–C18": 1.53}, "bader_charge_e": -0.87, "bader_charges_e": {"C1": 0.02, "C5": -0.0, "C8": -0.25, "C9": -0.16, "C11": -0.22, "C13": -0.28, "C15": 0.04, "C18": 0.04}, "work_function_eV": {"clean": 4.45, "with_it": 3.72}, "d_band_centre_of_the_bonded_atoms_when_clean_eV": -0.17, "largest_move_of_a_slab_atom_Å": 0.17, "wavenumbers_cm-1": "67 78 88 115 153 196 206 250 257 326 353 385 429 498 514 587 674 707 742 779 797 829 876 929 969 984 992 1018 1050 1055 1080 1108 1144 1176 1198 1220 1237 1274 1295 1304 1337 1350 1369 1422 1431 1434 1436 1509 2356 2703 2734 2821 2879 2905 2912 2917 2921 2986 3002 3095", "poses_and_their_eV_above_it_on_the_structures_mesh": [["C to 1 Mo (×3); H to 1 Mo; C to 2 Mo (×2)", 0.0], ["C to 1 Mo (×2); H to 1 Mo; C to 2 Mo (×2); C to 3 Mo", 0.2], ["C to 1 Mo (×2); H to 1 Mo; C to 2 Mo (×2); C to 3 Mo", 0.23], ["H to 1 Mo; C to 2 Mo (×2); C to 1 Mo (×2)", 0.24]], "structure_Å": "C1 0.00 0.00 2.66; H2 0.69 -0.20 1.82; H3 -0.14 1.09 2.72; H4 0.48 -0.33 3.60; C5 -1.34 -0.70 2.46; H6 -1.89 -0.08 1.66; H7 -1.99 -0.53 3.33; C8 -1.31 -2.20 2.17; C9 -0.05 -2.92 2.33; H10 0.87 -2.42 2.63; C11 -0.08 -4.33 2.07; H12 0.79 -4.98 2.31; C13 -1.35 -4.87 1.61; H14 -1.33 -5.98 1.47; C15 -2.64 -4.38 2.26; H16 -3.49 -4.46 1.53; H17 -2.93 -5.06 3.08; C18 -2.52 -2.94 2.77; H19 -3.46 -2.38 2.56; H20 -2.40 -2.93 3.87; Mo(s) -2.35 -1.34 0.09; Mo(s) -0.48 -3.26 0.17; Mo(s) -1.39 -5.63 -0.73"}, "run_times": ["a search for a fragment's poses with the learned potential PET-MAD (86 atoms): 573 s on 16 vCPUs (AMD EPYC).", "relaxations with a learned potential, and not DFT (86 atoms): 30 s on one shared H100.", "rev-vdW-DF2 relaxation of a slab, 6 runs (66 to 86 atoms): 29 to 357 s each on 16 vCPUs (AMD EPYC, Intel Xeon).", "rev-vdW-DF2 single point on a slab, with a search for lower electronic states, 3 runs (66 to 86 atoms): 16 to 332 s each on 16 vCPUs (AMD EPYC).", "r²SCAN+rVV10 single point on a slab, with a search for lower electronic states, 2 runs (66 to 86 atoms): 117 to 231 s each on 16 vCPUs (AMD EPYC, Intel Xeon).", "optB88-vdW single point on a slab, with a search for lower electronic states, 2 runs (66 to 86 atoms): 36 to 93 s each on 16 vCPUs (AMD EPYC, Intel Xeon).", "RPBE single point on a slab, with a search for lower electronic states, 2 runs (66 to 86 atoms): 34 to 101 s each on 16 vCPUs (AMD EPYC, Intel Xeon).", "rev-vdW-DF2 force constants of an adsorbate by finite differences in the DFT code, 4 runs (86 atoms): 489 to 1,129 s each on 16 vCPUs (AMD EPYC, Intel Xeon)."]}